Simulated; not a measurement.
{"material": "monolayer α-In₂Se₃ (octahedral In down) on AuIn₂(111)", "family": "contacts to monolayer semiconductors", "design": {"channel": "octa-down-In2Se3", "contact": "AuIn2", "face": null}, "system": "monolayer α-In₂Se₃ (octahedral In down) on AuIn₂(111)", "channel": "α-In₂Se₃ (octahedral In down)", "contact": "AuIn₂", "contact_structure": "fluorite", "contact_face": "(111)", "method": "One unstrained sheet on a slab of the contact, relaxed in r²SCAN+rVV10 by our DFT code, with 0.1 eV of Gaussian smearing, from a structure that the learned potential PET-MAD had chosen and relaxed. The free sheet's HSE06 band edges, with spin–orbit shifts from r²SCAN in VASP, are placed by the electrostatic potential at the sheet's innermost atoms. The values are the cells' weighted mean.", "check_against_measurements": {"summary": "Against published spectra of 18 monolayers on clean conductors (such as those of Bruix et al.), hole barriers were 0.20 eV off (root mean square, and 0.64 at worst), and the change from one channel to another 0.13 eV off, while three monolayer transistors' electron barriers (Xing et al. and Liu et al.) were 0.16 to 0.63 eV under the calculated ones. The change from one contact to another is much less sure: in those spectra it was 0.23 eV off, no better than predicting no change (0.20), and in devices, mostly of thicker flakes that were calculated as one sheet, it was 0.34 eV off against 0.42, a gain that rests on one laboratory's series, with only 5 of 14 large calculated changes measured at half their size or more. One more measured contact gave no result, as its relaxation didn't settle. A later comparison, with one spectrum each of MoSSe, WSSe, PtTe₂, phosphorene, arsenene and PbI₂ (such as that of Sakano et al.), was worse: their hole barriers were 0.38 eV off (0.73 for phosphorene), and a change of channel 0.41 eV, against 0.73 for predicting none. Beyond those, only the dichalcogenides of Mo and W, PtSe₂, InSe and GaSe were compared. The other properties, the metallic compounds and most of the other contacts weren't.", "properties": {"electron barrier": {"bar": "missed, with an error of 0.23 eV in a change of contact in spectra, against 0.20 for predicting no change, though it met the bar in devices and, over all the spectra, for a change of channel", "least_change_taken_as_resolved": "0.45 eV"}, "hole barrier": {"bar": "missed, with an error of 0.23 eV in a change of contact in spectra, against 0.20 for predicting no change, though it met the bar in devices and, over all the spectra, for a change of channel", "least_change_taken_as_resolved": "0.45 eV"}}, "failed": {"a barrier's change between two contacts, against spectra": "an error in a change of 0.23 eV, against a bar of 0.40 and 0.20 for predicting no change, though it beat that against devices"}}, "limits": "This is an ideal, clean and static contact to an undoped sheet, unlike a metal that is evaporated straight onto one. The free sheet's edges are moved rigidly, which leaves out the contact's screening of the gap and the mixing of their states. Barriers read from transistors can be far lower. Only pure Fe, Co and Ni have spin, and no charge density wave is looked for, though a contact's free top layer can relax into one. The sheet can shift one thin slab's work function by up to about 0.3 eV.", "notes": ["its edges are moved with the potential at its middle, so once carriers enter a band that lies on one side, the barriers can be off by about 0.3 eV"], "caution": "Some of these results are doubtful; see the notes after them.", "definitions": "The electron barrier is the sheet's conduction edge less the Fermi level, and the hole barrier the Fermi level less its valence edge. The spacing is between the two facing planes of atoms. The work of separation parts the two without letting either relax.", "free_sheet": {"structure": "α", "lattice_A": [4.028, 4.028], "ionisation_energy_eV": 6.893, "electron_affinity_eV": 5.355}, "values": {"electron_barrier_eV": -0.518, "hole_barrier_eV": 2.055, "work_function_of_slab_underside_eV": 4.233, "vacuum_level_change_on_adding_sheet_eV": -0.401, "rigid_work_of_separation_J_per_m2": 0.606, "spacing_between_outer_planes_A": 2.523}, "cells": [{"contact_thickness": "9 planes", "contact_strains": [0.0076, 0.0076], "area_A2": 56.2, "weight": 0.5, "values": {"electron_barrier_eV": -0.513, "hole_barrier_eV": 2.05, "work_function_of_slab_underside_eV": 4.216, "vacuum_level_change_on_adding_sheet_eV": -0.385, "rigid_work_of_separation_J_per_m2": 0.597, "spacing_between_outer_planes_A": 2.525}, "largest_force_eV_per_A": 0.013, "structure_from_learned_potential": {"cell_A": [[8.056, 0.0, 0.0], [-4.028, 6.976, 0.0], [0.0, 0.0, 32.713]], "symbols": ["Se", "In", "Se", "In", "Se", "Se", "In", "Se", "In", "Se", "Se", "In", "Se", "In", "Se", "Se", "In", "Se", "In", "Se", "In", "In", "In", "Au", "Au", "Au", "In", "In", "In", "In", "In", "In", "Au", "Au", "Au", "In", "In", "In", "In", "In", "In", "Au", "Au", "Au", "In", "In", "In"], "positions_A": [[-0.668, 1.125, 25.713], [-0.666, 3.449, 24.486], [-0.683, 3.437, 21.94], [1.318, 2.314, 20.241], [-0.697, 1.109, 18.903], [-2.68, 4.617, 25.7], [-2.678, 6.948, 24.49], [-2.681, 6.992, 21.944], [-0.724, 5.765, 20.346], [-2.707, 4.638, 18.879], [3.369, 1.133, 25.707], [3.356, 3.458, 24.484], [3.3, 3.487, 21.939], [5.322, 2.355, 20.338], [3.371, 1.168, 18.903], [1.344, 4.623, 25.705], [1.349, 6.946, 24.472], [1.325, 6.966, 21.929], [3.38, 5.8, 20.336], [1.282, 4.666, 18.909], [0.012, -0.01, 16.341], [4.026, 2.341, 16.345], [-0.011, 4.644, 16.337], [2.699, 4.656, 15.427], [-1.344, 6.966, 15.427], [-1.352, 2.333, 15.425], [1.343, 2.326, 14.539], [-2.685, 4.651, 14.539], [1.343, 6.976, 14.539], [2.685, 4.651, 12.585], [2.685, 0.0, 12.585], [-1.343, 2.326, 12.585], [1.343, 2.326, 11.676], [-2.685, 4.651, 11.676], [1.343, 6.976, 11.676], [0.0, 0.0, 10.695], [4.028, 2.326, 10.695], [0.0, 4.651, 10.695], [1.343, 2.326, 8.798], [5.37, 4.651, 8.798], [5.37, 0.0, 8.798], [0.0, 0.0, 7.817], [4.028, 2.326, 7.817], [0.0, 4.651, 7.817], [2.685, 4.651, 7.0], [2.685, 0.0, 7.0], [-1.343, 2.326, 7.0]]}, "structure_after_dft": {"cell_A": [[8.056, 0.0, 0.0], [-4.028, 6.976, 0.0], [0.0, 0.0, 32.713]], "symbols": ["Se", "In", "Se", "In", "Se", "Se", "In", "Se", "In", "Se", "Se", "In", "Se", "In", "Se", "Se", "In", "Se", "In", "Se", "In", "In", "In", "Au", "Au", "Au", "In", "In", "In", "In", "In", "In", "Au", "Au", "Au", "In", "In", "In", "In", "In", "In", "Au", "Au", "Au", "In", "In", "In"], "positions_A": [[-0.685, 1.138, 25.665], [-0.666, 3.468, 24.452], [-0.687, 3.435, 21.911], [1.324, 2.311, 20.253], [-0.67, 1.117, 18.864], [-2.684, 4.626, 25.672], [-2.693, 6.952, 24.453], [-2.668, 6.983, 21.911], [-0.714, 5.762, 20.286], [-2.702, 4.638, 18.822], [3.362, 1.125, 25.665], [3.361, 3.455, 24.452], [3.302, 3.495, 21.911], [5.328, 2.355, 20.289], [3.358, 1.183, 18.863], [1.35, 4.634, 25.666], [1.342, 6.949, 24.411], [1.326, 6.963, 21.872], [3.386, 5.8, 20.286], [1.287, 4.636, 18.865], [0.013, -0.009, 16.329], [4.029, 2.343, 16.332], [-0.014, 4.643, 16.325], [2.696, 4.652, 15.408], [-1.347, 6.968, 15.409], [-1.349, 2.334, 15.409], [1.343, 2.326, 14.572], [-2.685, 4.651, 14.572], [1.343, 6.976, 14.572], [2.685, 4.651, 12.575], [2.685, 0.0, 12.575], [-1.343, 2.326, 12.575], [1.343, 2.326, 11.732], [-2.685, 4.651, 11.732], [1.343, 6.976, 11.732], [0.0, 0.0, 10.756], [4.028, 2.326, 10.756], [0.0, 4.651, 10.756], [1.343, 2.326, 8.852], [5.37, 4.651, 8.852], [5.37, 0.0, 8.852], [0.0, 0.0, 7.937], [4.028, 2.326, 7.937], [0.0, 4.651, 7.937], [2.685, 4.651, 6.986], [2.685, 0.0, 6.986], [-1.343, 2.326, 6.986]]}}, {"contact_thickness": "12 planes", "contact_strains": [0.0076, 0.0076], "area_A2": 56.2, "weight": 0.5, "values": {"electron_barrier_eV": -0.522, "hole_barrier_eV": 2.06, "work_function_of_slab_underside_eV": 4.25, "vacuum_level_change_on_adding_sheet_eV": -0.417, "rigid_work_of_separation_J_per_m2": 0.616, "spacing_between_outer_planes_A": 2.522}, "largest_force_eV_per_A": 0.014, "structure_from_learned_potential": {"cell_A": [[8.056, 0.0, 0.0], [-4.028, 6.976, 0.0], [0.0, 0.0, 36.493]], "symbols": ["Se", "In", "Se", "In", "Se", "Se", "In", "Se", "In", "Se", "Se", "In", "Se", "In", "Se", "Se", "In", "Se", "In", "Se", "In", "In", "In", "Au", "Au", "Au", "In", "In", "In", "In", "In", "In", "Au", "Au", "Au", "In", "In", "In", "In", "In", "In", "Au", "Au", "Au", "In", "In", "In", "In", "In", "In", "Au", "Au", "Au", "In", "In", "In"], "positions_A": [[-0.674, 1.132, 29.493], [-0.671, 3.458, 28.271], [-0.688, 3.448, 25.726], [1.311, 2.32, 24.032], [-0.702, 1.116, 22.687], [-2.685, 4.624, 29.489], [-2.683, 6.953, 28.274], [-2.685, 6.998, 25.728], [-0.73, 5.773, 24.123], [-2.714, 4.643, 22.662], [3.362, 1.138, 29.493], [3.35, 3.465, 28.273], [3.296, 3.493, 25.728], [5.317, 2.361, 24.126], [3.363, 1.177, 22.688], [1.338, 4.632, 29.492], [1.341, 6.953, 28.253], [1.317, 6.971, 25.711], [3.376, 5.808, 24.123], [1.279, 4.67, 22.694], [0.013, -0.011, 20.131], [4.025, 2.344, 20.134], [-0.011, 4.644, 20.127], [2.697, 4.656, 19.212], [-1.341, 6.967, 19.214], [-1.351, 2.331, 19.215], [1.343, 2.326, 18.34], [-2.685, 4.651, 18.34], [1.343, 6.976, 18.34], [2.685, 4.651, 16.366], [2.685, 0.0, 16.366], [-1.343, 2.326, 16.366], [1.343, 2.326, 15.484], [-2.685, 4.651, 15.484], [1.343, 6.976, 15.484], [0.0, 0.0, 14.492], [4.028, 2.326, 14.492], [0.0, 4.651, 14.492], [1.343, 2.326, 12.629], [5.37, 4.651, 12.629], [5.37, 0.0, 12.629], [0.0, 0.0, 11.655], [4.028, 2.326, 11.655], [0.0, 4.651, 11.655], [2.685, 4.651, 10.715], [2.685, 0.0, 10.715], [-1.343, 2.326, 10.715], [0.0, 0.0, 8.795], [4.028, 2.326, 8.795], [0.0, 4.651, 8.795], [2.685, 4.651, 7.823], [2.685, 0.0, 7.823], [-1.343, 2.326, 7.823], [1.343, 2.326, 7.0], [5.37, 4.651, 7.0], [5.37, 0.0, 7.0]]}, "structure_after_dft": {"cell_A": [[8.056, 0.0, 0.0], [-4.028, 6.976, 0.0], [0.0, 0.0, 36.493]], "symbols": ["Se", "In", "Se", "In", "Se", "Se", "In", "Se", "In", "Se", "Se", "In", "Se", "In", "Se", "Se", "In", "Se", "In", "Se", "In", "In", "In", "Au", "Au", "Au", "In", "In", "In", "In", "In", "In", "Au", "Au", "Au", "In", "In", "In", "In", "In", "In", "Au", "Au", "Au", "In", "In", "In", "In", "In", "In", "Au", "Au", "Au", "In", "In", "In"], "positions_A": [[-0.694, 1.146, 29.425], [-0.667, 3.475, 28.209], [-0.693, 3.439, 25.67], [1.319, 2.318, 24.018], [-0.674, 1.13, 22.623], [-2.691, 4.632, 29.422], [-2.701, 6.963, 28.21], [-2.669, 6.991, 25.67], [-0.717, 5.766, 24.041], [-2.707, 4.645, 22.57], [3.356, 1.129, 29.425], [3.352, 3.458, 28.209], [3.295, 3.505, 25.67], [5.32, 2.362, 24.046], [3.346, 1.188, 22.623], [1.346, 4.644, 29.426], [1.336, 6.956, 28.167], [1.321, 6.97, 25.633], [3.384, 5.81, 24.042], [1.289, 4.639, 22.625], [0.018, -0.013, 20.091], [4.028, 2.348, 20.091], [-0.019, 4.64, 20.084], [2.694, 4.653, 19.156], [-1.346, 6.968, 19.158], [-1.35, 2.331, 19.158], [1.343, 2.326, 18.332], [-2.685, 4.651, 18.332], [1.343, 6.976, 18.332], [2.685, 4.651, 16.343], [2.685, 0.0, 16.343], [-1.343, 2.326, 16.343], [1.343, 2.326, 15.486], [-2.685, 4.651, 15.486], [1.343, 6.976, 15.486], [0.0, 0.0, 14.568], [4.028, 2.326, 14.568], [0.0, 4.651, 14.568], [1.343, 2.326, 12.637], [5.37, 4.651, 12.637], [5.37, 0.0, 12.637], [0.0, 0.0, 11.75], [4.028, 2.326, 11.75], [0.0, 4.651, 11.75], [2.685, 4.651, 10.798], [2.685, 0.0, 10.798], [-1.343, 2.326, 10.798], [0.0, 0.0, 8.89], [4.028, 2.326, 8.89], [0.0, 4.651, 8.89], [2.685, 4.651, 7.985], [2.685, 0.0, 7.985], [-1.343, 2.326, 7.985], [1.343, 2.326, 7.058], [5.37, 4.651, 7.058], [5.37, 0.0, 7.058]]}}], "notes_on_the_results": {"known_limit": "For monolayer α-In₂Se₃ (octahedral In down) on AuIn₂(111), the barriers depend on where in the sheet its HSE06 edges are lined up. If r²SCAN+rVV10's potential is read at the face that is away from the contact, in place of the innermost atoms, the electron barrier is about 0.32 eV higher, and the hole barrier as much lower, which is 21% of the sheet's gap. Which reading is the better is untested here, so that is an uncertainty, and not a correction. Both come from the same runs of our DFT code, and differ because the contact doesn't shift the potential evenly through the sheet.", "notes": ["the sheet is polar, so its ionisation energy and affinity are those of the side that faces the contact; on the free sheet's far side the vacuum level differs from that side's by −1.36 eV, in r²SCAN", "in the slab's own method the sheet's conduction edge lies at −0.65 eV from the Fermi level, so with 0.1 eV of smearing electrons enter that band and hold the Fermi level there; the electron barrier uses HSE06's edge with its spin–orbit shift, which lies at +0.13 eV from that one"]}, "run_times": ["starting structure from the learned potential PET-MAD, 2 runs (47 to 56 atoms): 38 to 48 s each on 16 vCPUs (AMD EPYC).", "r²SCAN+rVV10 relaxation in our DFT code, 2 runs (47 to 56 atoms): 267 to 419 s each on 16 vCPUs (Intel Xeon).", "r²SCAN+rVV10 single point in our DFT code, 2 runs (47 to 56 atoms): 177 to 248 s each on 16 vCPUs (AMD EPYC).", "r²SCAN+rVV10 single points on the whole and its two parts in our DFT code, 2 runs (47 to 56 atoms): 115 to 568 s each on 16 vCPUs (AMD EPYC, Intel Xeon)."]}